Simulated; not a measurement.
{"material": "amorphous Al₇₂Zr₂₁Sr₇ oxide", "family": "silicate glasses and oxynitrides", "design": {"base": "Al", "second": "Zr", "second_percent": 21, "third": "Sr", "third_percent": 7, "fourth": null, "fourth_percent": 0, "nitrogen": 0}, "nominal_atomic_percent": {"Al": 28.02, "O": 61.09, "Sr": 2.72, "Zr": 8.17}, "method": "One cell of this glass, which learned potentials quenched from the melt and DFT then relaxed. One cell's values scatter about the glass's. Springs kept the hot anions from pairing. So fast a quench leaves more disorder than a real glass has, and the composition may really crystallise or unmix. VASP then calculated the cells in r²SCAN+rVV10 at one k-point, without spin. A cell counts as relaxed if no force is over 0.15 eV/Å. A learned potential proposes how the ions follow a strain or a field, and directions in which it slides are pinned. That can leave one cell's modulus a fifth too high. The moduli are Voigt's averages, an upper bound. Neighbours are counted within 1.32 times the cation's usual distance to its three nearest anions, and their means are over the cations. The mean bond length averages each kind of bond's median. The formation energy is from the elements' crystals and molecules, whose runs had their own cutoff and k-meshes, with no correction. The electrons' responses are plain r²SCAN's. The spectrum is of independent electrons on a finer mesh, with the empty bands raised by HSE06's shift. Tauc's line is fitted where α is 30,000 to 200,000 per cm, and no gap is given where it ends well below the cells' lowest transitions. The index is at 633 nm, from ε∞ in a finite field, with that spectrum's dispersion.", "check_against_measurements": {"summary": "Against measurements on dense films and bulk glasses of oxides and oxynitrides, this method's mean error, and its root-mean-square error in a change, were: density 1% low and 5% (45 cases); Young's modulus 18% low and 21% (29 cases); index 1% high and 3% (34 cases); dielectric constant κ 3% low and 37% (76 cases); Tauc gap 13% low and 23% (31 cases, and 1 with no value). Over amorphous materials of all sorts, they were 1% high and 2% for 50 bond lengths, and 1% high and 13% for 53 coordination numbers. No formation energy or thermal conductivity was compared.", "properties": {"density": {"bar": "met", "least_change_taken_as_resolved": "12%"}, "Young's modulus": {"bar": "missed, with an error in a change of 21% (23% among films), against a bar of 11% and 64% for predicting no change", "least_change_taken_as_resolved": "26%"}, "refractive index": {"bar": "missed, with an error in a change of 4.1% among films, against a bar of 3.5% and 19% for predicting no change", "least_change_taken_as_resolved": "7%"}, "dielectric constant κ": {"bar": "missed, with an error in a change of 37% (45% among films), against a bar of 15% and 90% for predicting no change", "least_change_taken_as_resolved": "45%"}, "Tauc gap": {"bar": "missed, with an error in a change of 23%, against a bar of 9% and 39% for predicting no change", "least_change_taken_as_resolved": "26%"}, "mean bond length": {"bar": "missed, with an error in a change of 2.7% among films, against a bar of 2% and 22% for predicting no change", "least_change_taken_as_resolved": "4%"}, "mean coordination number": {"bar": "missed, with an error in a change of 13% (15% among films), against a bar of 10% and 69% for predicting no change", "least_change_taken_as_resolved": "17%"}}}, "atoms_in_the_cell": {"Al": 28, "O": 61, "Sr": 3, "Zr": 8}, "density_g_per_cm3": 3.821, "youngs_modulus_gpa": 150.906, "mean_coordination": 5.179, "mean_bond_length_angstrom": 1.983, "formation_energy_ev_per_atom": -3.346, "static_dielectric_constant": 10.45, "refractive_index": 1.795, "tauc_gap_ev": 5.747, "bulk_modulus_gpa": 105.167, "shear_modulus_gpa": 59.843, "electronic_dielectric_constant": 3.155, "hse06_gap_between_levels_at_gamma_ev": 5.604, "failures": [], "structure_from_the_learned_potential": {"cubic_cell_side_angstrom": 10.629, "positions_angstrom": {"Al": [[7.606, 6.726, 6.394], [9.343, 6.156, 4.002], [8.126, 7.692, 8.783], [9.281, 0.011, 9.126], [0.005, 6.947, 6.975], [4.812, 0.772, 5.325], [7.748, 8.714, 3.856], [6.517, 7.076, 0.214], [4.753, 2.717, 10.268], [9.72, 4.851, 10.616], [6.061, 1.577, 7.773], [1.938, 8.558, 8.794], [1.937, 3.125, 0.845], [0.952, 7.062, 0.583], [8.246, 0.586, 2.882], [3.745, 5.445, 5.308], [4.588, 8.13, 4.599], [6.361, 6.14, 3.528], [10.131, 1.729, 5.177], [2.146, 7.215, 3.374], [7.093, 4.606, 8.702], [1.678, 1.186, 8.87], [4.884, 2.445, 2.569], [7.213, 3.214, 1.127], [2.171, 1.835, 3.565], [9.87, 3.228, 2.624], [3.054, 2.352, 6.637], [0.645, 9.961, 3.634]], "O": [[8.845, 3.993, 1.298], [7.131, 3.051, 7.61], [4.107, 9.691, 5.225], [6.077, 3.747, 2.369], [9.02, 6.667, 7.604], [9.985, 3.323, 6.251], [9.901, 10.332, 2.622], [6.529, 5.522, 7.169], [7.858, 10.38, 4.466], [1.768, 7.031, 9.662], [7.287, 6.169, 9.564], [3.809, 7.625, 3.146], [8.917, 4.175, 9.164], [5.492, 1.537, 3.918], [5.016, 7.582, 10.134], [8.315, 8.186, 5.547], [2.038, 1.592, 10.568], [2.241, 5.835, 4.455], [1.771, 6.356, 1.901], [1.473, 10.044, 9.612], [7.758, 0.815, 8.674], [9.52, 10.395, 0.179], [3.933, 5.529, 8.355], [9.861, 6.624, 0.344], [3.386, 3.872, 10.563], [7.529, 9.536, 2.194], [10.211, 4.718, 3.517], [4.902, 1.682, 1.034], [9.026, 2.082, 3.745], [0.661, 8.717, 1.22], [4.991, 1.457, 9.108], [0.851, 4.391, 10.535], [2.88, 4.014, 5.941], [6.773, 8.1, 7.586], [0.979, 5.487, 7.355], [2.377, 0.648, 7.324], [6.45, 6.428, 1.806], [4.236, 7.025, 5.968], [9.091, 9.178, 8.222], [3.451, 8.73, 7.92], [10.467, 1.325, 8.813], [0.515, 2.384, 1.74], [7.737, 5.719, 4.649], [6.133, 0.228, 6.551], [0.881, 2.67, 4.416], [7.7, 8.394, 10.43], [10.416, 6.401, 5.333], [0.998, 8.403, 7.233], [6.327, 3.68, 10.191], [3.079, 2.952, 2.505], [5.06, 5.162, 4.203], [9.025, 1.044, 6.415], [1.453, 8.568, 4.275], [0.511, 0.153, 5.182], [7.658, 1.546, 1.502], [2.155, 2.884, 8.175], [4.82, 2.215, 6.551], [8.995, 7.584, 3.058], [1.841, 0.285, 2.705], [6.238, 7.833, 4.142], [3.039, 1.33, 5.038]], "Sr": [[6.259, 10.564, 0.159], [4.096, 5.585, 1.634], [6.698, 3.435, 5.128]], "Zr": [[9.156, 8.625, 1.267], [2.195, 4.824, 8.86], [4.862, 7.273, 8.081], [0.877, 4.572, 5.35], [7.92, 9.966, 6.53], [2.208, 9.738, 6.087], [9.113, 2.578, 7.887], [0.804, 0.216, 0.877]]}}, "structure_relaxed_by_dft": {"cubic_cell_side_angstrom": 10.578, "positions_angstrom": {"Al": [[7.553, 6.657, 6.234], [9.261, 6.04, 3.937], [8.075, 7.718, 8.642], [9.193, 0.017, 9.123], [10.572, 6.919, 6.885], [4.85, 0.801, 5.334], [7.604, 8.55, 3.753], [6.483, 7.161, 0.116], [4.801, 2.965, 10.298], [9.673, 4.821, 10.517], [6.004, 1.599, 7.865], [1.983, 8.49, 8.753], [1.957, 3.136, 0.932], [0.869, 7.019, 0.581], [8.208, 0.527, 2.901], [3.705, 5.261, 5.195], [4.59, 7.996, 4.464], [6.322, 5.71, 3.275], [10.101, 1.67, 5.214], [2.057, 7.106, 3.382], [7.066, 4.653, 8.619], [1.694, 1.135, 8.888], [4.923, 3.058, 2.909], [7.114, 3.175, 1.174], [2.213, 1.772, 3.6], [9.732, 3.13, 2.541], [3.012, 2.27, 6.657], [0.61, 9.857, 3.699]], "O": [[8.827, 3.912, 1.18], [7.081, 3.06, 7.629], [4.222, 9.585, 5.15], [6.64, 3.967, 2.699], [8.945, 6.663, 7.482], [9.879, 3.287, 6.246], [9.812, 10.185, 2.683], [6.437, 5.527, 7.081], [7.607, 10.271, 4.397], [1.881, 7.002, 9.724], [7.169, 6.272, 9.375], [3.684, 7.602, 3.042], [8.886, 4.264, 9.032], [5.465, 1.781, 4.011], [4.997, 7.746, 9.962], [8.266, 8.117, 5.4], [2.086, 1.588, 0.004], [2.192, 5.737, 4.444], [1.596, 6.268, 1.927], [1.572, 9.964, 9.628], [7.705, 0.911, 8.793], [9.531, 10.339, 0.203], [3.957, 5.487, 8.452], [9.763, 6.611, 0.226], [3.341, 3.951, 0.001], [7.445, 9.443, 2.139], [10.105, 4.571, 3.503], [5.306, 2.383, 1.285], [9.015, 1.987, 3.768], [0.65, 8.65, 1.249], [4.986, 1.563, 9.286], [0.84, 4.36, 10.464], [2.826, 3.941, 5.983], [6.739, 8.11, 7.41], [0.949, 5.471, 7.333], [2.38, 0.587, 7.344], [6.23, 6.381, 1.615], [4.261, 6.838, 5.815], [9.023, 9.194, 8.125], [3.431, 8.606, 7.735], [10.431, 1.276, 8.792], [0.51, 2.326, 1.753], [7.679, 5.603, 4.635], [6.108, 0.258, 6.619], [0.931, 2.573, 4.501], [7.675, 8.454, 10.298], [10.351, 6.34, 5.25], [0.984, 8.34, 7.243], [6.359, 3.861, 10.135], [3.045, 2.934, 2.55], [4.841, 4.767, 3.951], [8.871, 1.066, 6.39], [1.446, 8.472, 4.328], [0.466, 0.091, 5.242], [7.742, 1.533, 1.532], [2.115, 2.819, 8.183], [4.759, 2.176, 6.659], [8.869, 7.418, 2.935], [1.824, 0.223, 2.771], [6.181, 7.514, 3.978], [3.053, 1.216, 5.073]], "Sr": [[6.173, 0.072, 0.318], [3.846, 6.244, 0.975], [7.079, 3.232, 5.151]], "Zr": [[9.103, 8.573, 1.232], [2.163, 4.752, 8.799], [4.91, 7.157, 7.919], [0.83, 4.491, 5.333], [7.841, 9.873, 6.426], [2.304, 9.636, 6.065], [9.055, 2.555, 7.931], [0.835, 0.217, 0.929]]}}, "run_times": ["melt and quench on the learned potential PET-MAD-S 1.6 (with VASP's single points, to correct its pressure), 6 runs (98 to 101 atoms): 5,720 to 7,147 s each on 4 vCPUs (AMD EPYC).", "r²SCAN+rVV10 relaxation in VASP, 6 runs (98 to 101 atoms): 205 to 858 s each on 16 vCPUs (AMD EPYC, Intel Xeon).", "r²SCAN response to a field in VASP, 4 runs (98 to 100 atoms): 761 to 1,545 s each on 16 vCPUs (AMD EPYC, Intel Xeon).", "r²SCAN+rVV10 force constants in VASP, 4 runs (98 to 100 atoms): 473 to 735 s each on 16 vCPUs (AMD EPYC, Intel Xeon).", "r²SCAN+rVV10 elastic constants in VASP, 6 runs (98 to 101 atoms): 705 to 1,157 s each on 16 vCPUs (AMD EPYC, Intel Xeon).", "HSE06 levels in VASP, 4 runs (98 to 100 atoms): 119 to 288 s each on 16 vCPUs (AMD EPYC, Intel Xeon).", "r²SCAN optical spectrum in VASP, 4 runs (98 to 100 atoms): 515 to 863 s each on 16 vCPUs (AMD EPYC)."]}